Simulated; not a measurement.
{"formula": "Ba3ZnSb2O9", "space_group": "P-3m1", "property": "orbital make-up of the electronic states", "method": {"name": "r²SCAN, with Löwdin's projections of the states", "program": "our DFT code", "known_error": "In our tests on 61 crystals, our DFT code and VASP agreed within 0.05 eV on a centre and 1 point on a share nine times in ten, but another choice of orbitals often changes a share by 10 to 60% of itself, and typically moves a centre by 0.1 eV, or by 0.3 for an early metal's d and 0.7 for a metal's p."}, "notes": ["Our DFT code projects the states on free atoms' orbitals, made orthogonal by Löwdin's method, and our own script averages over energy, so counts and shares are approximate.", "A shell's centre is the mean energy of the middle 80% of its filled states, over all its element's atoms, and its marks are the means around their 10% and 90% points. Its count includes its share of the bonds, so a formally empty shell has one too.", "What a shell has below the lowest energy that is counted, as in the 2s bands of N, O and F, is left out, so its count can be short.", "In our tests against measurement (in arXiv:1505.05245 and arXiv:2007.11150), r²SCAN put the d states of Zn and Cd 1.6 to 3.2 eV too high.", "Energies are from the valence-band top, and states are counted down to −12 eV, or −17 for Ba 5p, Zn 3d and Sb 5s. A shell may have gaps between its marks, so its centre is a mean and needn't be a level. Weight in a distant band can pull a mark far out, and the centre too.", "The shares of the highest filled and the lowest empty state are means over any states that are degenerate with them. Those within 0.3 eV can differ, since a flatter band nearby can outweigh that state.", "The rest of the states lies in shells that aren't named, such as most elements' outer s, or in no orbital, as between the atoms. At the lowest empty state it is so large that the named shells are a poor description. Most metals' empty p shells aren't projected on, so their neighbours' counts and shares take in part of that weight.", "The empty d shell of Ba is projected on for the shares, and not for the counts.", "The d shell of Ba is wide enough to take in part of the neighbours' states, so its weight in the filled states can be too high.", "These states are calculated without spin–orbit coupling, which would split Ba 5p and Sb 5p.", "The remaining notes are on the crystal's structure and ground state.", "The gap of an oxide of Zn, Cd, In or tetravalent Sn in r²SCAN is often half the real one."], "values": {"filled_shells": {"Ba 5p": {"electrons_per_atom": 5.9, "centre_eV": -10.16, "lower_mark_eV": -10.5, "upper_mark_eV": -8.8}, "Zn 3d": {"electrons_per_atom": 10.0, "centre_eV": -4.24, "lower_mark_eV": -5.1, "upper_mark_eV": -2.2}, "Sb 5s": {"electrons_per_atom": 0.7, "centre_eV": -8.01, "lower_mark_eV": -9.4, "upper_mark_eV": -5.0}, "Sb 5p": {"electrons_per_atom": 1.1, "centre_eV": -4.54, "lower_mark_eV": -7.3, "upper_mark_eV": -1.9}, "O 2p": {"electrons_per_atom": 5.2, "centre_eV": -1.89, "lower_mark_eV": -5.6, "upper_mark_eV": -0.4}}, "shares_within_0.3_eV_of_the_valence_band_top_percent": {"O 2p": 94, "Zn 3d": 2, "Ba 5d": 1, "the rest": 2}, "shares_within_0.3_eV_of_the_conduction_band_bottom_percent": {"Sb 5s": 39, "O 2p": 19, "Sb 5p": 7, "the rest": 36}, "shares_of_the_highest_filled_state_percent": {"O 2p": 97, "Zn 3d": 1, "the rest": 2}, "shares_of_the_lowest_empty_state_percent": {"Sb 5s": 41, "O 2p": 13, "Sb 5p": 6, "the rest": 40}}, "structure": {"cell": {"a": 5.778, "c": 7.109}, "sites": [["Ba", "1a", 0, 0, 0], ["Ba", "2d", "1/3", "2/3", 0.3443], ["Zn", "1b", 0, 0, 0.5], ["Sb", "2d", "1/3", "2/3", 0.828], ["O", "3e", 0.5, 0, 0], ["O", "6i", 0.1707, 0.8293, 0.6772]], "relaxed_in": "r²SCAN", "starting_structure": "a calculated one from the Open Quantum Materials Database"}, "ground_state": {"method": "r²SCAN", "program": "our DFT code", "energy_above_hull_meV_per_atom": 0, "magnetic_order": "none"}, "notes_on_the_results": {"notes": ["The highest energy at which Ba 5p holds most of the states is −9.83 eV, and the next band begins 0.05 eV above that."]}, "run_times": {"this_property": ["Our DFT code, r²SCAN single point with density of states, 2 runs (15 atoms, 144 k-points, 968-point k-mesh for the density of states): 16 to 17 s each on 16 vCPUs (AMD EPYC).", "Of these, the runs added for the analysis of the shells (methods run: r²SCAN) used 4.5 vCPU-minutes.", "Of these, the runs added for the analysis of the band edges (methods run: r²SCAN) used 4.3 vCPU-minutes.", "A calculation may also rest on runs that weren't added for it."]}}